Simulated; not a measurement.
{"formula": "K3TbBi2Te6", "space_group": "C2/m", "property": "effective masses", "method": {"name": "r²SCAN+rVV10 without spin–orbit coupling or phonons, as the bare bands' conductivity masses, averaged over each edge's carriers at 300 K", "program": "Our DFT code and BoltzTraP2 26.3.1", "known_error": "Without spin–orbit coupling, masses in compounds of Tl, Pb, Bi, Po or At can be far off, and in our tests on two lead chalcogenides were about four times the measured ones or more."}, "notes": ["A carrier's mass is the harmonic mean over directions.", "The distance to the next band is the least at one k-point, among the states within 0.1 eV of the edge.", "Spin–orbit coupling on its heavy atoms can change the masses markedly.", "Real 4f levels, which are left out, can lie within the gap, and then take the place of a band edge.", "Coordinates of k are in the reciprocal axes of the conventional cell.", "The remaining notes are on the crystal's structure and ground state.", "Tb is calculated as trivalent, with its 4f electrons held in the core, so their moment and levels are left out. Its PAW file is pslibrary's, regenerated with an added f projector that was set by agreement with VASP.", "Without spin–orbit coupling, the gap in r²SCAN+rVV10 of a compound of Pb, Bi or Po can be far wider than the real one, as it is in PbTe and Bi₂Te₃.", "With spin–orbit coupling a gap in r²SCAN+rVV10 is usually too narrow, so it needn't be nearer the real one than the gap without.", "The ground state's values with spin–orbit coupling are our DFT code's without it, plus the changes that VASP finds in r²SCAN, since our DFT code can't add it with our PAW files that hold 4f electrons in the core."], "caution": "The crystal's structure or ground state is in some doubt; see the notes after the results.", "structure": {"cell": {"a": 7.836, "b": 13.571, "c": 8.532, "beta": 107.82}, "sites": [["K", "2a", 0, 0, 0], ["K", "4g", 0, 0.331, 0], ["Tb", "2d", 0, 0.5, 0.5], ["Bi", "4h", 0, 0.1663, 0.5], ["Te", "4i", 0.2417, 0, 0.7144], ["Te", "8j", 0.2359, 0.3351, 0.7133]], "relaxed_in": "r²SCAN+rVV10", "starting_structure": "a calculated one from the Alexandria database"}, "values": {"electron_mass_mₑ": 0.46, "electron_masses_by_direction_mₑ": {"along b": 0.31, "along a": 0.32, "normal to the ab plane": 8.2}, "electron_density_of_states_mass_mₑ": 0.88, "effective_density_of_conduction_states_at_300_K_per_cm3": 2.1e+19, "conduction_bottom_at": "zone-boundary point k = (0, 0, 0.5)", "distance_to_the_next_conduction_band_eV": 0.35, "hole_mass_mₑ": 1.0, "hole_masses_by_direction_mₑ": {"along a": 0.67, "along b": 0.71, "normal to the ab plane": 13}, "hole_density_of_states_mass_mₑ": 5.7, "effective_density_of_valence_states_at_300_K_per_cm3": 3.4e+20, "valence_top_at": "zone-boundary point k = (0, 1, 0)", "distance_to_the_next_valence_band_eV": 0.01}, "ground_state": {"method": "r²SCAN+rVV10", "program": "our DFT code", "energy_above_hull_meV_per_atom": 4, "magnetic_order_without_4f_moments": "none"}, "notes_on_the_results": {"notes": ["The remaining notes are on the crystal's structure and ground state.", "The ground state's band edges weren't searched for again with spin–orbit coupling, so its gap with that may be too wide."]}, "run_times": {"this_property": ["Our DFT code, r²SCAN+rVV10 single point with band energies, 6 runs (12 atoms, 3×3×3 k-mesh): from 10 s (bands at 265 k-points) to 60 s (bands at 290 k-points) on 16 vCPUs, summing to 3.1 min.", "BoltzTraP2, band interpolation and Boltzmann transport (12 atoms, 8 bands, 735 irreducible k-points): 23 s on 4 vCPUs (AMD EPYC).", "Together these used 51 vCPU-minutes."]}}